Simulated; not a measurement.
{"formula": "C5H10ClNO", "space_group": "P2_12_12_1", "property": "spin–orbit splittings at the band edges", "method": {"name": "r²SCAN with spin–orbit coupling", "program": "dft", "known_error": "In our tests on 11 semiconductors with no atom heavier than tellurium, r²SCAN's split-off energies were typically 5% under the measured ones (in Carrier and Wei, arXiv:cond-mat/0403409), while its gaps are usually too narrow, and its spin splittings have had only one test against measurement (Sakano et al., arXiv:1205.3005)."}, "notes": ["The bands, and so the gap, were made self-consistent with spin–orbit coupling, with no atom moved.", "Coordinates of k are in the reciprocal axes of the conventional cell.", "The remaining notes are on the crystal's structure and ground state.", "In a crystal of molecules, the gap in r²SCAN+rVV10 was typically 35 to 45% narrower than by G₀W₀ in our tests."], "values": {"r²SCAN_gap_without_the_coupling_eV": 4.86, "r²SCAN_gap_with_the_coupling_eV": 4.85, "valence_top_at": "near k = (0, 0.46, 0.33)", "conduction_bottom_at": "near k = (0.42, 0, 0)", "valence_spin_splitting_meV": 4, "conduction_spin_splitting_meV": 0}, "structure": {"cell": {"a": 6.072, "b": 8.881, "c": 12.12}, "sites": [["C", "4a", 0.0186, 0.0773, 0.0262], ["C", "4a", 0.0053, 0.0826, 0.6828], ["C", "4a", 0.1411, 0.9461, 0.6458], ["C", "4a", 0.1513, 0.8423, 0.1088], ["C", "4a", 0.167, 0.2154, 0.6797], ["H", "4a", -0.0008, 0.6523, 0.0957], ["H", "4a", 0.0344, 0.6722, 0.4229], ["H", "4a", 0.0698, 0.5664, 0.7365], ["H", "4a", 0.0537, 0.8735, 0.5879], ["H", "4a", 0.1049, 0.1209, 0.9538], ["H", "4a", 0.1226, 0.5111, 0.4999], ["H", "4a", 0.1275, 0.6028, 0.8759], ["H", "4a", 0.0986, 0.3186, 0.6452], ["H", "4a", 0.2054, 0.8792, 0.7144], ["H", "4a", 0.2378, 0.2424, 0.7603], ["O", "4a", 0.0112, 0.2652, 0.4297], ["N", "4a", 0.1711, 0.9858, 0.0887], ["Cl", "4a", 0.017, 0.461, 0.1386]], "relaxed_in": "r²SCAN+rVV10", "starting_structure": "a measured one from the Crystallography Open Database"}, "ground_state": {"method": "r²SCAN+rVV10", "program": "dft", "energy_above_hull_meV_per_atom": 140, "magnetic_order": "none"}, "notes_on_the_results": {"notes": ["Without the coupling, neither edge is a threefold level that lies clear of the other bands, so no split-off energy is given.", "Spins at the valence edge: the band's two branches lie 3.9 meV apart. The edge lies 0.091 Å⁻¹ from the zone-boundary point k = (0, 0.5, 0.5), where time reversal makes them meet, and 3.4 meV higher than the band there. At that point the level is fourfold, or nearly, so no one linear coefficient describes it.", "Spins at the conduction edge: the band's two branches lie within 1 meV of each other. The edge lies 0.086 Å⁻¹ from the zone-boundary point k = (0.5, 0, 0), where time reversal makes them meet, and 15 meV lower than the band there. That is more than the splitting, so the edge has been moved by something else, and no linear coefficient describes it.", "The remaining notes are on the crystal's structure and ground state.", "Its volume ends 6% smaller than in the measured structure from which it began. The calculation leaves out thermal and zero-point expansion."]}, "run_times": {"this_property": ["r²SCAN single point, 2 runs (72 atoms): 15 s (16 k-points) and 53 s (60 k-points) on 16 vCPUs (Intel Xeon).", "r²SCAN single point with band energies, 3 runs (72 atoms, 16 k-points): from 11 s (bands at 7 k-points) to 55 s (bands at 55 k-points) on 16 vCPUs, summing to 85 s.", "r²SCAN+SOC single point with band energies (72 atoms, 16 k-points, with a search for the band edges over many further k-points): 3.9 min on 16 vCPUs (Intel Xeon).", "Together these used 1.7 vCPU-hours."]}}